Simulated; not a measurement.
{"formula": "CaPtO3", "space_group": "Cmcm", "property": "the elastic constants, and the bulk, shear and Young's moduli", "method": {"name": "small strains, starting from the crystal as relaxed in r²SCAN", "program": "VASP 6.6.1", "run_in": "r²SCAN", "as_run": ["VASP strained the relaxed crystal, in r²SCAN."], "in_general": "The cell is strained slightly along each independent direction, its atoms are relaxed, and the elastic constants are read from the stresses, in the ground state's own method and magnetic order. The moduli are Hill's means for a dense polycrystal at 0 K. They say how a perfect crystal gives at first, and nothing of when it yields or breaks. Our DFT code, VASP or ABINIT gives the forces and stresses, and our own scripts fit the constants to them. Outside our DFT code they also relax the atoms, and they correct VASP's stress for its cutoff."}, "notes": ["VASP strained the relaxed crystal, in r²SCAN."], "values": {"bulk_modulus_in_GPa": 168, "shear_modulus_in_GPa": 80, "Young's_modulus_in_GPa": 208}, "structure": {"cell": {"a": 3.141, "b": 9.886, "c": 7.353}, "sites": [["Ca", "4c", 0, 0.2498, 0.25], ["Pt", "4a", 0, 0, 0], ["O", "4c", 0, 0.9168, 0.25], ["O", "8f", 0, 0.3718, 0.5473]], "relaxed_in": "r²SCAN", "starting_structure": "a measured one from the Crystallography Open Database"}, "notes_on_the_results": {"notes": ["Elastic constants in GPa (atoms relaxed under strains of about 1%, x along a and y in the plane of a and b): C₁₁ = 372, C₁₂ = 101, C₁₃ = 68.7, C₂₂ = 228, C₂₃ = 128, C₃₃ = 336, C₄₄ = 71.3, C₅₅ = 50.4, C₆₆ = 92.8.", "A polycrystal, by Hill's mean: bulk modulus 168 GPa, shear modulus 80.2 GPa, Young's modulus 208 GPa, Poisson's ratio 0.29."]}, "run_times": {"this_calculation": ["The learned potential PET-OMat, finite-difference Hessian to precondition DFT's relaxation, 7 runs (10 atoms): 6 to 11 s each on 4 vCPUs (AMD EPYC), summing to 67 s.", "VASP, r²SCAN relaxation in a fixed cell for the elastic constants, 7 runs (10 atoms, 162 k-points): from 2.4 min (2 steps) to 6.5 min (3 steps) on 16 vCPUs (AMD EPYC), summing to 30 min.", "Together these used 8.1 vCPU-hours."]}}